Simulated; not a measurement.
{"formula": "CaZn2", "space_group": "Imma", "property": "the elastic constants, and the bulk, shear and Young's moduli", "method": {"name": "small strains, starting from the crystal as relaxed in revPBE", "program": "our DFT code", "run_in": "revPBE", "as_run": ["Our DFT code strained the relaxed crystal, in revPBE."], "in_general": "The cell is strained slightly along each independent direction, its atoms are relaxed, and the elastic constants are read from the stresses, in the ground state's own method and magnetic order. The moduli are Hill's means for a dense polycrystal at 0 K. They say how a perfect crystal gives at first, and nothing of when it yields or breaks. Our DFT code, VASP or ABINIT gives the forces and stresses, and our own scripts fit the constants to them. Outside our DFT code they also relax the atoms, and they correct VASP's stress for its cutoff."}, "notes": ["Our DFT code strained the relaxed crystal, in revPBE."], "structure": {"cell": {"a": 4.636, "b": 7.455, "c": 7.681}, "sites": [["Ca", "4e", 0, 0.25, 0.048], ["Zn", "8h", 0, 0.0592, 0.6646]], "relaxed_in": "revPBE", "starting_structure": "a calculated one from the Materials Project"}, "values": {"bulk_modulus_in_GPa": 40, "shear_modulus_in_GPa": 22, "Young's_modulus_in_GPa": 56}, "notes_on_the_results": {"notes": ["Elastic constants in GPa (atoms relaxed under strains of about 2%, x along a and y in the plane of a and b): C₁₁ = 90.0, C₁₂ = 12.6, C₁₃ = 30.8, C₂₂ = 71.7, C₂₃ = 25.3, C₃₃ = 61.2, C₄₄ = 21.0, C₅₅ = 27.3, C₆₆ = 15.3.", "A polycrystal, by Hill's mean: bulk modulus 39.8 GPa, shear modulus 22.0 GPa, Young's modulus 55.8 GPa, Poisson's ratio 0.27."]}, "run_times": {"this_calculation": ["Our DFT code, revPBE relaxation in a fixed cell for the elastic constants, 6 runs (6 atoms, 15×15×15 k-mesh): from 63 s to 99 s (both of those: 4 steps) on 16 vCPUs, summing to 7.6 min."]}}